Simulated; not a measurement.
{"formula": "C4H20N4O6P2Zn", "space_group": "P2_1/c", "property": "orbital make-up of the electronic states", "method": {"name": "r²SCAN+rVV10, with Löwdin's projections of the states", "program": "our DFT code", "known_error": "In our tests on 61 crystals, our DFT code and VASP agreed within 0.05 eV on a centre and 1 point on a share nine times in ten, but another choice of orbitals often changes a share by 10 to 60% of itself, and typically moves a centre by 0.1 eV, or by 0.3 for an early metal's d and 0.7 for a metal's p."}, "notes": ["Our DFT code projects the states on free atoms' orbitals, made orthogonal by Löwdin's method, and our own script averages over energy, so counts and shares are approximate.", "A shell's centre is the mean energy of the middle 80% of its filled states, over all its element's atoms, and its marks are the means around their 10% and 90% points. Its count includes its share of the bonds, so a formally empty shell has one too.", "What a shell has below the lowest energy that is counted, as in the 2s bands of N, O and F, is left out, so its count can be short.", "In our tests against measurement (in arXiv:1505.05245 and arXiv:2007.11150), r²SCAN put the d states of Zn and Cd 1.6 to 3.2 eV too high.", "Energies are from the valence-band top, and states are counted down to −12 eV, or −17 for Zn 3d. A shell may have gaps between its marks, so its centre is a mean and needn't be a level. Weight in a distant band can pull a mark far out, and the centre too.", "The shares of the highest filled and the lowest empty state are means over any states that are degenerate with them. Those within 0.3 eV can differ, since a flatter band nearby can outweigh that state.", "The remaining notes are on the crystal's structure and ground state.", "The gap in r²SCAN+rVV10 is typically 20 to 30% too narrow, by our tests."], "caution": "Some of these results are doubtful; see the notes after them.", "values": {"filled_shells": {"N 2p": {"electrons_per_atom": 4.0, "centre_eV": -5.2, "lower_mark_eV": -8.0, "upper_mark_eV": -1.1}, "H 1s": {"electrons_per_atom": 0.5, "centre_eV": -6.16, "lower_mark_eV": -8.4, "upper_mark_eV": -3.4}, "Zn 3d": {"electrons_per_atom": 10.0, "centre_eV": -4.43, "lower_mark_eV": -5.4, "upper_mark_eV": -2.8}, "C 2p": {"electrons_per_atom": 3.1, "centre_eV": -5.6, "lower_mark_eV": -8.2, "upper_mark_eV": -2.0}, "P 3p": {"electrons_per_atom": 1.4, "centre_eV": -5.37, "lower_mark_eV": -7.4, "upper_mark_eV": -2.6}, "O 2p": {"electrons_per_atom": 5.0, "centre_eV": -3.56, "lower_mark_eV": -7.5, "upper_mark_eV": -1.7}}, "shares_within_0.3_eV_of_the_valence_band_top_percent": {"N 2p": 52, "Zn 3d": 12, "C 2p": 10, "O 2p": 8, "H 1s": 5, "P 3p": 3, "the rest": 10}, "shares_within_0.3_eV_of_the_conduction_band_bottom_percent": {"H 1s": 37, "C 2p": 8, "P 3p": 6, "O 2p": 3, "N 2p": 2, "the rest": 43}, "shares_of_the_highest_filled_state_percent": {"N 2p": 50, "C 2p": 12, "Zn 3d": 11, "O 2p": 11, "H 1s": 4, "P 3p": 2, "the rest": 9}, "shares_of_the_lowest_empty_state_percent": {"H 1s": 38, "C 2p": 7, "P 3p": 6, "N 2p": 2, "O 2p": 2, "the rest": 45}}, "structure": {"cell": {"a": 5.616, "b": 16.787, "c": 6.252, "beta": 89.72}, "sites": [["N", "4e", 0.1044, 0.1191, 0.9371], ["N", "4e", 0.2304, 0.5435, 0.2338], ["H", "4e", 0.0348, 0.7196, 0.7339], ["H", "4e", 0.0697, 0.0812, 0.4399], ["H", "4e", 0.1131, 0.6585, 0.1541], ["H", "4e", 0.1764, 0.1474, 0.0669], ["H", "4e", 0.2164, 0.6837, 0.5216], ["H", "4e", 0.2413, 0.1197, 0.8281], ["H", "4e", 0.2867, 0.4942, 0.1529], ["H", "4e", 0.3844, 0.5677, 0.2894], ["H", "4e", 0.4336, 0.1835, 0.3823], ["H", "4e", 0.4424, 0.2554, 0.2195], ["Zn", "2a", 0, 0, 0], ["C", "4e", 0.0947, 0.6656, 0.6505], ["C", "4e", 0.1157, 0.599, 0.0836], ["P", "4e", 0.2726, 0.6034, 0.8279], ["O", "4e", 0.2773, 0.5207, 0.7312], ["O", "4e", 0.416, 0.1981, 0.2314], ["O", "4e", 0.487, 0.1427, 0.6354]], "relaxed_in": "r²SCAN+rVV10", "starting_structure": "a measured one from the Crystallography Open Database"}, "ground_state": {"method": "r²SCAN+rVV10", "program": "our DFT code", "energy_above_hull_meV_per_atom": 129, "magnetic_order": "none"}, "notes_on_the_results": {"notes": ["The rest of the states lies in shells that aren't named, such as most elements' outer s, or in no orbital, as between the atoms. At the conduction-band bottom it is so large that the named shells are a poor description. Most metals' empty p shells aren't projected on, so their neighbours' counts and shares take in part of that weight."]}, "run_times": {"this_property": ["Our DFT code, r²SCAN+rVV10 single point with density of states (74 atoms, 60 k-points, 360-point k-mesh for the density of states): 2.2 min on 16 vCPUs (AMD EPYC)."]}}